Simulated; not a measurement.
{"series": "Loss of OAc from M(OAc)2 as a radical, in the gas", "what_changes": "the central atom, M", "about": "These values are gathered from the members' own records, and the series may have further members that aren't given here. A pair of members is compared in the methods that have both. The methods disagree on it if two put it in opposite orders, each by more than any stated margin, and it's otherwise too close to tell if one is within that margin. Signs are counted likewise. A percentage is null where the mean size is within the margin. Agreement between methods doesn't show that they're right.", "quantities": [{"quantity": "the reaction's enthalpy at 298 K, in kJ/mol", "methods_and_checks": [{"for": ["Mg(OAc)2", "Ca(OAc)2", "Sr(OAc)2", "Ba(OAc)2", "Zn(OAc)2", "Ge(OAc)2", "Sn(OAc)2"], "about": "Single points, in Gaussian bases, on PBE0-D3(BJ) structures, with shared vibrational and spin–orbit terms. CCSD(T) is in a triple-zeta basis, with MP2's correction to quadruple zeta. A member may never have been made. The check that follows covers only the members that are marked as within it. On 36 measured main-group bond enthalpies (nearly all to H, halogens or alkyls, and none of them to Ga or In), ωB97M-V is off by a mean of 10 kJ/mol (3.1%), and passes the marks that were set beforehand."}, {"for": ["Mn(OAc)2", "Fe(OAc)2", "Ru(OAc)2", "Co(OAc)2", "Ni(OAc)2", "Pd(OAc)2", "Pt(OAc)2", "Cu(OAc)2"], "about": "Single points, in Gaussian bases, on PBE0-D3(BJ) structures, with shared vibrational and spin–orbit terms. CCSD(T) is in a triple-zeta basis, with MP2's correction to quadruple zeta. A member may never have been made. The check that follows covers only the members that are marked as within it. On 30 measured transition metals' bond enthalpies (nearly all to F, Cl or methyl, and none of them to Zr or Hf), ωB97M-V is off by a mean of 18 kJ/mol (4.8%), and passes the marks that were set beforehand."}], "members": [{"member": "Mg(OAc)2", "note": "The DFT code warned of OAc in CCSD(T) (other roots, reference not lowest), so that method's value is less sure.", "ωB97M-V": 551.7, "PBE0-D3(BJ)": 512.4, "r²SCAN-D4": 501.7, "ωB97M(2)": 530.2, "CCSD(T)": 548.3}, {"member": "Ca(OAc)2", "note": "The DFT code warned of OAc in CCSD(T) (other roots, reference not lowest), so that method's value is less sure.", "ωB97M-V": 562.9, "PBE0-D3(BJ)": 527.9, "r²SCAN-D4": 518.6, "ωB97M(2)": 542.5, "CCSD(T)": 555.8}, {"member": "Sr(OAc)2", "note": "The DFT code warned of OAc in CCSD(T) (other roots, reference not lowest), so that method's value is less sure.", "ωB97M-V": 542.8, "PBE0-D3(BJ)": 507.3, "r²SCAN-D4": 496.2, "ωB97M(2)": 524.5, "CCSD(T)": 537.4}, {"member": "Ba(OAc)2", "note": "The DFT code warned of OAc in CCSD(T) (other roots, reference not lowest), so that method's value is less sure.", "ωB97M-V": 534.8, "PBE0-D3(BJ)": 497.7, "r²SCAN-D4": 484.9, "ωB97M(2)": 516.1, "CCSD(T)": 521.1}, {"member": "Mn(OAc)2", "note": "The DFT code warned of OAc in CCSD(T) (other roots, reference not lowest), so that method's value is less sure.", "ωB97M-V": 483.3, "PBE0-D3(BJ)": 448.0, "r²SCAN-D4": 431.4, "ωB97M(2)": 467.9, "CCSD(T)": 479.8}, {"member": "Fe(OAc)2", "note": "In ωB97M-V the broken-symmetry quartet (a mixture of spins, with ⟨S²⟩ = 4.08 in ωB97M-V) of Fe(OAc) is only 10 kJ/mol higher, which is too little to be sure of its spin. The DFT code warned of Fe(OAc)2 in CCSD(T) (other roots), so that method's value is less sure. The DFT code warned of OAc in CCSD(T) (other roots, reference not lowest), so that method's value is less sure.", "ωB97M-V": 493.5, "PBE0-D3(BJ)": 454.8, "r²SCAN-D4": 437.4, "ωB97M(2)": 476.8, "CCSD(T)": 485.0}, {"member": "Ru(OAc)2", "ωB97M-V": 451.8, "PBE0-D3(BJ)": 439.2, "r²SCAN-D4": 441.6, "ωB97M(2)": 469.9}, {"member": "Co(OAc)2", "note": "ωB97M-V's reaction energy is 39 kJ/mol below CCSD(T)'s 528 (both electronic), so the main value is unsure. The DFT code warned of Co(OAc)2 in CCSD(T) (reference not lowest), so that method's value is less sure. The DFT code warned of Co(OAc) in CCSD(T) (excited root, other roots), so that method's value is less sure. The DFT code warned of OAc in CCSD(T) (other roots, reference not lowest), so that method's value is less sure.", "ωB97M-V": 478.3, "PBE0-D3(BJ)": 463.1, "r²SCAN-D4": 447.9, "ωB97M(2)": 467.1, "CCSD(T)": 517.6}, {"member": "Ni(OAc)2", "note": "The methods disagree on the spin of Ni(OAc)2: the broken-symmetry singlet (a mixture of spins, with ⟨S²⟩ = 0.38 in ωB97M-V) is lower in r²SCAN-D4 and ωB97M(2). Every value is for the triplet. CCSD(T) is unsure for Ni(OAc), whose T1 diagnostic is 0.041. The DFT code warned of OAc in CCSD(T) (other roots, reference not lowest), so that method's value is less sure.", "ωB97M-V": 412.4, "PBE0-D3(BJ)": 398.4, "r²SCAN-D4": 405.8, "ωB97M(2)": 388.1, "CCSD(T)": 425.6}, {"member": "Pd(OAc)2", "note": "ωB97M-V's reaction energy is 26 kJ/mol below CCSD(T)'s 372 (both electronic), so the main value is unsure. The DFT code warned of OAc in CCSD(T) (other roots, reference not lowest), so that method's value is less sure.", "ωB97M-V": 333.0, "PBE0-D3(BJ)": 326.4, "r²SCAN-D4": 345.0, "ωB97M(2)": 358.6, "CCSD(T)": 359.4}, {"member": "Pt(OAc)2", "note": "The DFT code warned of OAc in CCSD(T) (other roots, reference not lowest), so that method's value is less sure.", "ωB97M-V": 457.2, "PBE0-D3(BJ)": 448.4, "r²SCAN-D4": 452.3, "ωB97M(2)": 478.1, "CCSD(T)": 474.4}, {"member": "Cu(OAc)2", "note": "The DFT code warned of OAc in CCSD(T) (other roots, reference not lowest), so that method's value is less sure.", "ωB97M-V": 352.6, "PBE0-D3(BJ)": 350.8, "r²SCAN-D4": 371.9, "ωB97M(2)": 338.3, "CCSD(T)": 366.2}, {"member": "Zn(OAc)2", "note": "The DFT code warned of OAc in CCSD(T) (other roots, reference not lowest), so that method's value is less sure.", "ωB97M-V": 440.1, "PBE0-D3(BJ)": 410.9, "r²SCAN-D4": 397.7, "ωB97M(2)": 438.4, "CCSD(T)": 455.5}, {"member": "Ge(OAc)2", "note": "The DFT code warned of OAc in CCSD(T) (other roots, reference not lowest), so that method's value is less sure.", "ωB97M-V": 412.4, "PBE0-D3(BJ)": 384.4, "r²SCAN-D4": 373.3, "ωB97M(2)": 412.1, "CCSD(T)": 406.8}, {"member": "Sn(OAc)2", "note": "The DFT code warned of OAc in CCSD(T) (other roots, reference not lowest), so that method's value is less sure.", "ωB97M-V": 414.1, "PBE0-D3(BJ)": 386.6, "r²SCAN-D4": 378.3, "ωB97M(2)": 413.5, "CCSD(T)": 411.3}], "agreement": {"margin": 4.0, "all methods": {"on_each_member's_sign": {"agree": 15, "disagree": 0}, "on_each_pair's_order": {"agree": 90, "disagree": 11, "too_close_to_tell": 4}}, "PBE0-D3(BJ) against ωB97M-V": {"on_each_member's_sign": {"agree": 15, "disagree": 0}, "on_each_pair's_order": {"agree": 99, "disagree": 2, "too_close_to_tell": 4}, "mean_difference": -24.3, "mean_absolute_difference_as_percent_of_the_mean_size": 5.3, "mean_absolute_difference_in_changes_between_members_as_percent_of_their_mean_size": 18.5}, "r²SCAN-D4 against ωB97M-V": {"on_each_member's_sign": {"agree": 15, "disagree": 0}, "on_each_pair's_order": {"agree": 93, "disagree": 8, "too_close_to_tell": 4}, "mean_difference": -29.1, "mean_absolute_difference_as_percent_of_the_mean_size": 7.2, "mean_absolute_difference_in_changes_between_members_as_percent_of_their_mean_size": 33.8}, "ωB97M(2) against ωB97M-V": {"on_each_member's_sign": {"agree": 15, "disagree": 0}, "on_each_pair's_order": {"agree": 95, "disagree": 3, "too_close_to_tell": 7}, "mean_difference": -6.59, "mean_absolute_difference_as_percent_of_the_mean_size": 3.3, "mean_absolute_difference_in_changes_between_members_as_percent_of_their_mean_size": 22.3}, "CCSD(T) against ωB97M-V": {"on_each_member's_sign": {"agree": 14, "disagree": 0}, "on_each_pair's_order": {"agree": 85, "disagree": 2, "too_close_to_tell": 4}, "mean_difference": 5.36, "mean_absolute_difference_as_percent_of_the_mean_size": 2.7, "mean_absolute_difference_in_changes_between_members_as_percent_of_their_mean_size": 20.4}}}]}